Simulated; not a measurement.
{"formula": "BaCoRuO6", "space_group": "P312", "property": "band gap", "method": {"name": "HSE06, without phonons or spin–orbit coupling", "program": "dft", "known_error": "In our one test on a magnet of a 4d or 5d metal HSE06's gap was about 2 eV wider than the measured one, and in 44 magnetic insulators of 3d metals it missed by 0.7 eV on average."}, "notes": ["Whether the gap is direct is judged in the zone of the magnetic cell, which is twice as large as the crystal's primitive cell and folds its bands.", "If this gap lies between the filled and the empty d levels of Co, HSE06 may overstate it, since in pyrite it sets such levels over 1 eV farther apart than GW does (Zhang and Jiang, 2021, Front. Chem. 9, 747972).", "An atomic sphere holds only a third to three quarters of a 4d or 5d ion's spin.", "The remaining notes are on the crystal's structure and ground state.", "r²SCAN+U can choose the wrong magnetic order, or give one to a crystal that really has none."], "caution": "Some of these results are doubtful; see the notes after them.", "values": {"band_gap_eV": 1.11, "gap_type": "indirect", "least_direct_gap_eV": 1.49, "sizes_of_the_largest_moments_within_atomic_spheres_μB": {"Ru": 0.61}}, "structure": {"cell": {"a": 5.057, "c": 5.642}, "sites": [["Ba", "1a", 0, 0, 0], ["Co", "1d", "1/3", "2/3", 0.5], ["Ru", "1f", "2/3", "1/3", 0.5], ["O", "6l", 0.0024, 0.3978, 0.6873]], "relaxed_in": "r²SCAN+U (U = 2.3 eV on Co)", "starting_structure": "a calculated one from the Alexandria database"}, "ground_state": {"method": "r²SCAN+U", "program": "dft", "energy_above_hull_meV_per_atom": 45, "band_gap_eV": 0.43, "magnetic_order": "antiferromagnetic"}, "notes_on_the_results": {"notes": ["HSE06 can hold up moments and open a false gap in a compound of a 4d or 5d metal that is really a metal, as many ruthenates and molybdates are.", "The remaining notes are on the crystal's structure and ground state.", "The ground state leaves out spin–orbit coupling, which is strong on Ru, and can change or remove the moments, and with them the order and any gap."]}, "run_times": {"this_property": ["HSE06 single point with band energies (18 atoms, 32 k-points, bands at 2 k-points, spin-polarised): 81 s on 16 vCPUs (AMD EPYC)."]}}